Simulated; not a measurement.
{"formula": "La2CoAuN", "space_group": "P4/mmm", "property": "Bader charges", "method": {"name": "r²SCAN, with Bader's analysis of the density", "program": "our DFT code", "known_error": "In our tests on over 100 crystals, our DFT code's and VASP's mean charges of an element differed by 0.01 e in the median, and by about 0.3 e at most, in perchlorates, where our DFT code's match a calculation with all the electrons."}, "notes": ["A Bader charge is not an oxidation state: in a salt it's usually smaller, and in an alloy it also counts how the atoms share the space.", "Our own script averages the atoms' charges, and gives any maximum of the density on a bond between two like atoms of a non-metal or metalloid to those atoms.", "Electrons between the atoms, as in an electride, count as an atom's unless the density has a maximum there.", "The values leave out spin–orbit coupling.", "The remaining notes are on the crystal's structure and ground state.", "r²SCAN can give a metal moments that are too large, or that the real one lacks, and can choose the wrong order.", "r²SCAN puts the magnetic metals Cr, Fe and Co too low in energy beside many of their compounds, so this crystal's energy above the hull may be too high."], "values": {"mean_charges_e": {"La": 1.54, "Co": 0.04, "Au": -1.5, "N": -1.61}, "mean_basin_volumes_Å3": {"La": 21.4, "Co": 16.8, "Au": 30.3, "N": 12.5}}, "structure": {"cell": {"a": 5.272, "c": 3.682}, "sites": [["La", "2e", 0, 0.5, 0.5], ["Co", "1a", 0, 0, 0], ["Au", "1c", 0.5, 0.5, 0], ["N", "1b", 0, 0, 0.5]], "relaxed_in": "r²SCAN", "starting_structure": "a calculated one from the Alexandria database"}, "ground_state": {"method": "r²SCAN", "program": "our DFT code", "energy_above_hull_meV_per_atom": 109, "magnetic_order": "antiferromagnetic"}, "run_times": {"this_property": ["Our DFT code, r²SCAN single point with Bader charges (10 atoms, 420 k-points, spin-polarised): 40 s on 16 vCPUs (AMD EPYC)."]}}